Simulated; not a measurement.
{"material": "amorphous Ge₄₄Nb₃₂Si₂₄ oxide", "nominal_atomic_percent": {"Ge": 13.92, "Nb": 10.13, "O": 68.35, "Si": 7.59}, "how_its_cells_were_made": "The learned potential PET-MAD-S 1.6 cooled 6 melts of about 99 atoms (starting temperature 3400 to 4200 K) at 75 to 93 K/ps, with its pressure corrected to DFT's, to 45% of their starting temperature, and then to 300 K in a few ps. VASP, in r²SCAN+rVV10 without spin, then relaxed each glass's atoms and volume at 0 K. Springs kept the hot anions from pairing. So fast a quench leaves more disorder than a real glass has, and the composition may really crystallise or unmix.", "cell": "Number 5 of 6. One cell's values scatter about the glass's.", "atoms_in_the_cell": {"Ge": 13, "Nb": 10, "O": 67, "Si": 8}, "structure": {"method": "A learned potential's quench, last relaxed in r²SCAN+rVV10 by our DFT code.", "cubic_cell_side_angstrom": 11.322, "positions_angstrom": {"Ge": [[0.33, 2.01, 0.49], [5.2, 1.84, 4.46], [3.32, 9.69, 11.26], [9.57, 6.15, 7.94], [9.38, 3.27, 9.02], [2.81, 7.71, 7.58], [2.94, 3.19, 10.29], [7.27, 10.04, 5.86], [4.11, 9.66, 5.69], [7.05, 8.78, 11.01], [0.33, 10.64, 10.26], [8.04, 4.92, 2.56], [9.58, 4.72, 5.11]], "Nb": [[3.96, 6.3, 10.63], [0.61, 3.0, 3.51], [11.31, 2.12, 6.85], [11.19, 9.16, 7.51], [6.84, 1.74, 7.4], [10.38, 11.18, 4.9], [11.21, 6.28, 2.71], [5.62, 10.25, 2.42], [4.62, 0.66, 9.42], [3.73, 4.38, 4.95]], "O": [[10.93, 7.76, 1.47], [10.56, 6.07, 4.47], [3.39, 8.76, 4.38], [5.72, 10.05, 4.96], [10.89, 0.59, 11.17], [4.11, 1.96, 10.75], [8.84, 5.45, 6.54], [5.63, 8.33, 2.56], [8.26, 7.05, 8.67], [4.33, 6.16, 1.27], [1.98, 3.8, 4.61], [7.05, 9.24, 9.35], [0.08, 9.75, 5.71], [1.9, 10.65, 11.02], [9.52, 5.65, 2.05], [3.1, 7.99, 11.06], [1.34, 2.64, 10.56], [4.98, 3.52, 3.85], [2.91, 4.8, 11.0], [8.76, 10.14, 4.97], [6.63, 1.81, 5.43], [10.83, 3.76, 6.17], [4.94, 0.64, 3.23], [6.5, 10.1, 0.68], [0.12, 10.81, 8.55], [4.52, 10.23, 10.09], [9.95, 0.77, 6.45], [10.28, 3.01, 0.87], [5.15, 5.31, 9.44], [10.9, 7.25, 7.61], [10.84, 2.35, 8.67], [3.85, 2.17, 5.61], [8.55, 8.02, 0.15], [4.19, 4.97, 6.7], [8.0, 4.64, 4.27], [7.17, 8.54, 6.75], [2.14, 7.1, 6.07], [1.4, 7.29, 3.48], [6.44, 1.13, 9.22], [3.37, 3.5, 8.63], [1.14, 1.92, 2.04], [7.39, 10.87, 2.89], [9.84, 0.51, 3.18], [8.45, 2.72, 7.65], [5.91, 7.45, 0.03], [7.74, 3.52, 1.57], [5.88, 3.39, 7.76], [8.41, 2.87, 10.39], [3.63, 6.08, 4.2], [3.07, 11.03, 5.95], [6.78, 6.05, 2.26], [1.65, 8.86, 8.18], [3.95, 10.2, 1.48], [7.4, 11.24, 7.08], [0.37, 1.4, 4.76], [10.77, 9.17, 10.6], [9.33, 9.35, 7.92], [9.49, 9.98, 1.48], [0.8, 4.68, 2.41], [9.95, 4.91, 9.11], [2.95, 0.67, 8.52], [8.41, 1.08, 1.02], [4.91, 0.87, 7.39], [10.19, 3.44, 3.78], [3.13, 6.6, 8.84], [1.8, 1.92, 6.88], [4.25, 8.66, 7.12]], "Si": [[8.71, 2.62, 0.64], [5.65, 6.98, 1.64], [9.96, 8.71, 0.62], [2.6, 7.34, 4.52], [7.94, 8.56, 8.18], [8.75, 11.26, 2.1], [3.28, 1.07, 6.87], [4.69, 4.37, 8.16]]}}, "density": {"method": "The volume that VASP's r²SCAN+rVV10 gave after the learned potential's quench.", "known_error": "It was 4% from the measured density (root mean square) in 45 oxide glasses and dense films.", "g_per_cm3": 3.63}, "thermal_conductivity": {"method": "Calculated by the harmonic theory of Allen and Feldman, in r²SCAN+rVV10 without spin, by our plane-wave PAW DFT code. That relaxed the cell's atoms again at its volume, to 0.003 eV/Å, and found its force constants by perturbation theory, at 500 eV and Γ. They were interpolated to 4×4×4 wavevectors, with the long-ranged forces of the Born charges. A mode's diffusivity sums its couplings to the others by the heat flux, and we gave that sum's delta function a Gaussian's standard deviation of 1.3 meV, which is four spacings of the lower half of the modes. The modes have Bose–Einstein statistics, and the structure is frozen at every temperature. Anharmonicity, the long free paths of sound waves, any electrons' heat and a film's interfaces are left out.", "known_error": "It usually reads low, and it failed its check on films. For about 55 bulk oxide glasses at room temperature, it gave a median 0.8 of the measured value, and 0.65 to 1.1 for eight in ten. About a quarter of those were measured as diffusivities, which we multiplied by our own heat capacities. For 19 oxide and nitride films the median was 0.8 too, but that range was 0.5 to 1.6, and it predicted the changes between one laboratory's films no better than assuming none. In–Zn and In–Ga–Zn oxides read 0.45 to 0.75, and no oxide of Hf or Zr could be checked. Other temperatures are nearly unchecked, and the cold values can be much lower still, as Si₃N₄'s was at 100 K.", "at_300_k_w_per_m_k": 0.616, "along_x_y_and_z_at_300_k_w_per_m_k": [0.566, 0.683, 0.6], "by_temperature_w_per_m_k": {"100 K": 0.361, "150 K": 0.464, "200 K": 0.531, "250 K": 0.579, "300 K": 0.616, "400 K": 0.667, "500 K": 0.699, "600 K": 0.719}}, "dielectric_response": {"method": "Perturbation theory in r²SCAN+rVV10 by our DFT code, on a shifted 2×2×2 mesh, with the ions' part from the harmonic modes at Γ. One soft mode can dominate that part in a cell.", "known_error": "These weren't themselves checked against measurements. In 356 oxide cells both constants were a median 2% above those of a method in VASP, whose static constant erred by about 25% against measured oxides. That one was 1.6 to 1.8 times too high for five of nine films with much La or Zr, and only 0.4 to 0.6 of the four highest measured constants, those of Nb₂O₅, SrTa₂O₆, LaLuO₃ and a bismuth borate.", "electronic_dielectric_constant": 3.11, "static_dielectric_constant": 8.41, "mean_born_charges_e": {"Ge": 3.6, "Nb": 5.28, "O": -1.93, "Si": 3.68}}, "run_times": ["r²SCAN+rVV10 relaxation, perturbation theory with a field and Allen–Feldman sums in our DFT code (98 atoms): 599 s on 16 vCPUs (AMD EPYC)."]}